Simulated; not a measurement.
{"formula": "KTl2ZnF5", "space_group": "Immm", "property": "relaxed structure and formation energy", "method": {"name": "r²SCAN", "program": "our DFT code", "known_error": "On oxides and halides in our tests, it missed measured formation enthalpies by 0.07 eV per atom and volumes by 1% on average. Its competing phases and elements may have used any of our builds. Put on one zero, their energies agreed within 0.13 meV per atom in nine of ten, but about one magnetic run in fifty ended in another state."}, "notes": ["A learned potential took the relaxation's first steps, and DFT finished it. No distortion of lower symmetry was looked for, except any that an order of spins or orbitals brings, so the crystal may be unstable against one.", "The values with spin–orbit coupling rest on a further run, with no atom moved. All the others leave it out. In our tests on six compounds, our DFT code and VASP differed by 0.01 eV per atom on average in the coupling's effect on the formation energy.", "The hull is built from a list of measured and predicted phases of these elements, in the same method. Most of those were relaxed by a learned potential and then loosely by DFT, which in a few left the potential's cell as it was.", "Without spin–orbit coupling, which lowers free atoms of Tl, Pb, Bi and Po, the cohesive energy is too high.", "A label such as F1 counts that element's sites, in the structure's order.", "The formation energy is relative to bcc K, hcp Tl, hcp Zn and F₂ molecules.", "Our list of phases has no other structure of this formula, so none was compared.", "Without spin–orbit coupling, the gap in r²SCAN of a halide of Tl or Pb is typically about 10% too narrow.", "With spin–orbit coupling a gap in r²SCAN is usually too narrow, so it needn't be nearer the real one than the gap without."], "values": {"formation_energy_eV_per_atom": -2.366, "energy_above_hull_meV_per_atom": 46, "cohesive_energy_eV_per_atom": 3.57, "band_gap_eV": 3.65, "gap_is_direct": true, "least_direct_gap_eV": 3.65, "density_g_per_cm3": 6.38, "volume_Å3_per_atom": 17.58, "magnetic_order": "none", "formation_energy_with_spin_orbit_eV_per_atom": -2.324, "band_gap_with_spin_orbit_eV": 3.49, "least_direct_gap_with_spin_orbit_eV": 3.49, "dimensions_of_bonding": 3, "is_polar": false, "nearest_neighbours_Å": {"Zn–F": 1.99, "Tl–F": 2.75, "K–F": 2.93}, "neighbours": {"K": "10 F (8 at 2.93 and 2 at 3.01 Å)", "Tl": "7 F (1 at 2.75, 4 at 2.77 and 2 at 2.88 Å)", "Zn": "6 F (2 at 1.99 and 4 at 2.03 Å) [ZnF₆ octahedron]", "F1": "2 Zn at 1.99 Å (180° apart), 2 Tl at 2.75 Å and 2 K at 3.01 Å", "F2": "1 Zn at 2.03 Å, 3 Tl (2 at 2.77 and 1 at 2.88 Å) and 2 K at 2.93 Å"}, "shortest_distances_of_other_pairs_Å": {"Tl–Zn": 3.39, "K–Zn": 3.61, "Tl–Tl": 3.77, "K–K": 3.98, "Zn–Zn": 3.98}, "lowest_mixture_of_other_formulas": [{"formula": "KZnF3", "space_group": "Pm-3m", "share_of_atoms": 0.556, "formation_energy_eV_per_atom": -2.836, "structure_is_from": "the Materials Project"}, {"formula": "TlF", "space_group": "Pbcm", "share_of_atoms": 0.444, "formation_energy_eV_per_atom": -1.882, "structure_is_from": "the Materials Project"}], "energy_above_that_mixture_meV_per_atom": 46}, "structure": {"cell": {"a": 3.983, "b": 6.014, "c": 13.21}, "sites": [["K", "2a", 0, 0, 0], ["Tl", "4j", 0.5, 0, 0.2921], ["Zn", "2c", 0.5, 0.5, 0], ["F", "2d", 0.5, 0, 0.5], ["F", "8l", 0, 0.2369, 0.3901]], "relaxed_in": "r²SCAN", "before_relaxation": {"source": "a calculated one from the Alexandria database", "space_group": "Immm", "cell": {"a": 4.086, "b": 6.193, "c": 13.298}, "sites": [["K", "2a", 0, 0, 0], ["Tl", "4j", 0.5, 0, 0.2911], ["Zn", "2c", 0.5, 0.5, 0], ["F", "2d", 0.5, 0, 0.5], ["F", "8l", 0, 0.2351, 0.3887]]}}, "notes_on_the_results": {"notes": ["Through its 7 F, Tl shares faces with 2 Zn, edges with 6 Tl, and corners with 1 Tl and 2 Zn. Through its 6 F, Zn shares faces with 4 Tl, and corners with 4 Tl and 2 Zn (Zn–F–Zn 180°). That count leaves out K.", "No moments survive from a start with parallel spins.", "The band gap is direct, at the zone-boundary point k = (0.5, 0.5, 0). Here k is in the reciprocal axes of the conventional cell."]}, "run_times": {"relaxation_and_ground_state": ["The learned potential PET-MAD, first guess at the structure, which DFT may not use (9 atoms): 12 s on 4 vCPUs (Intel Xeon).", "Our DFT code, r²SCAN single point, 2 runs (9 atoms): 4 s (48 k-points) and 5 s (60 k-points, spin-polarised) on 4 vCPUs (AMD EPYC).", "Our DFT code, r²SCAN relaxation (9 atoms, 60 k-points, 6 steps): 16 s on 4 vCPUs (Intel Xeon).", "Our DFT code, r²SCAN relaxation (9 atoms, 240 k-points, 2 steps): 8 s on 16 vCPUs (Intel Xeon).", "Our DFT code, r²SCAN single point with band energies, 2 runs (9 atoms, 60 k-points): 11 s (bands at 5 k-points) and 18 s (bands at 96 k-points) on 4 vCPUs (Intel Xeon).", "Our DFT code, r²SCAN+SOC single point with band energies (9 atoms, 48 k-points, bands at 10 k-points): 9 s on 4 vCPUs (AMD EPYC).", "Our DFT code, r²SCAN+SOC single point with band energies (9 atoms, 48 k-points, with a search for the band edges over many further k-points): 17 s on 16 vCPUs (Intel Xeon).", "Together these used 12 vCPU-minutes."]}}